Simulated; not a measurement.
{"formula": "LaMnSbO", "space_group": "P4/nmm", "property": "surface energy and band edges", "of": {"face": "(1 0 0)", "termination": "LaMnSbO, with LaMnSbO at 2.12 Å beneath it as cut"}, "method": {"name": "r²SCAN on a slab, with HSE06 for the band edges that are marked so", "program": "dft", "known_error": "Magnets with a gap are untested, and on ten faces of other crystals ionisation energies were on average 0.8 eV too low in r²SCAN and 0.4 eV off in HSE06, and up to 1.7 and 1.1 too low."}, "notes": ["The slab was started in the crystal's magnetic order, and no other was tried at the face.", "The band edges are the crystal's own, and leave out the face's states in the gap.", "The moments are sizes, for each element's outermost atoms, however deep those lie. Each is within a sphere whose radius is about 0.4 of its atom's shortest bond, so a change in that bond at the face changes the value by that alone.", "The cut breaks 9.8 La–Sb (3.58 Å), 4.9 La–O (2.41 Å) and 4.9 Mn–Sb (2.73 Å) bonds per nm², besides 4.9 La–La (3.77 Å) and 4.9 Mn–Mn (3.00 Å) contacts, for the two new faces together.", "The slab's atoms weren't shaken in DFT, so any distortion that orders the orbitals at the face may have been missed. In our tests with a U on six faces whose ions have a choice of orbitals, shaking lowered two surface energies, by 12 and 23%.", "The slab is bare and stoichiometric. A learned potential (PET-OMat) chose its cut and starting positions, from which r²SCAN relaxed it, with its middle held. A reconstruction may have been missed.", "The values leave out spin–orbit coupling.", "The remaining notes are on the crystal's structure and ground state.", "r²SCAN can choose the wrong magnetic order, or give one to a crystal that really has none."], "caution": "The crystal's structure or ground state is in some doubt; see the notes after the results.", "structure": {"origin_choice": 2, "cell": {"a": 4.246, "c": 9.614}, "sites": [["La", "2c", 0.25, 0.25, 0.3812], ["Mn", "2a", 0.75, 0.25, 0], ["Sb", "2c", 0.25, 0.25, 0.8221], ["O", "2b", 0.75, 0.25, 0.5]], "relaxed_in": "r²SCAN", "starting_structure": "a calculated one from the Materials Project", "slab": {"atoms": 40, "thickness_A": 21.2, "surface_cell": {"a": 4.25, "b": 9.61, "gamma": 90.0}}}, "values": {"surface_energy_J_per_m2": 0.94, "ionisation_energy_eV": 3.58, "electron_affinity_eV": 2.85, "ionisation_energy_hse06_eV": 3.87, "electron_affinity_hse06_eV": 2.64, "gap_at_face_eV": 0.32, "filled_surface_states_above_valence_top_eV": 0.4, "tensile_surface_stress_averaged_over_directions_N_per_m": -0.3, "outer_atoms_move_out_from_slab_middle_A": {"La": -0.24, "Mn": -0.15, "Sb": 0.17, "O": -0.26}, "moment_within_spheres_of_topmost_atoms_μB": {"Mn": 4.14}, "their_moment_within_spheres_in_the_crystal_μB": {"Mn": 4.07}}, "ground_state": {"method": "r²SCAN", "program": "dft", "energy_above_hull_meV_per_atom": 0, "magnetic_order": "antiferromagnetic"}, "notes_on_the_results": {"notes": ["The remaining notes are on the crystal's structure and ground state.", "Without a U, the gap in r²SCAN of a compound with moments on an open d shell can be several times too narrow."]}, "run_times": {"this_property": ["The learned potential PET-OMat, first guess at the structure, which DFT may not use (8 atoms): 9 s on 4 vCPUs (AMD EPYC).", "The learned potential PET-OMat, screening and relaxations of candidate slabs, 4 runs (at most 96 atoms): from 25 s (1 face) to 3.0 min (12 faces) on 16 vCPUs, summing to 4.9 min.", "r²SCAN single point, 11 runs (spin-polarised): from 26 s (24 atoms, 8 k-points, cell with vacuum) to 3.1 min (24 atoms, 169 k-points, cell with vacuum) on 16 vCPUs (AMD EPYC), summing to 12 min.", "r²SCAN single point, 4 runs (spin-polarised): from 26 s (8 atoms, 196 k-points) to 70 s (24 atoms, 8 k-points, cell with vacuum) on 4 vCPUs (AMD EPYC), summing to 2.7 min.", "r²SCAN relaxation in a fixed cell, 6 runs (18 k-points, spin-polarised, cell with vacuum): from 77 s (40 atoms, 6 steps) to 2.2 min (40 atoms, 5 steps) on 16 vCPUs (AMD EPYC), summing to 9.8 min.", "r²SCAN single point with band energies, 3 runs (40 atoms, 21 k-points, bands at 21 k-points, spin-polarised, cell with vacuum): 2.4 to 2.9 min each on 16 vCPUs (AMD EPYC), summing to 7.8 min.", "r²SCAN single point with band energies, 2 runs (8 atoms, bands at 1 k-point, spin-polarised): 15 s (75 k-points) and 20 s (147 k-points) on 4 vCPUs (AMD EPYC).", "HSE06 single point with band energies (8 atoms, 75 k-points, bands at 3 k-points, spin-polarised): 49 s on 16 vCPUs (AMD EPYC).", "HSE06 single point, 4 runs (spin-polarised, cell with vacuum): from 2.3 min (24 atoms, 8 k-points) to 3.0 min (32 atoms, 6 k-points) on 16 vCPUs (AMD EPYC), summing to 11 min.", "r²SCAN relaxation in a fixed cell, 2 runs (12 k-points, spin-polarised, cell with vacuum): 68 s (32 atoms, 6 steps) and 1.9 min (48 atoms, 5 steps) on 16 vCPUs (AMD EPYC).", "r²SCAN single point, 3 runs (spin-polarised, cell with vacuum): from 22 s (32 atoms, 6 k-points) to 88 s (48 atoms, 15 k-points) on 16 vCPUs (AMD EPYC), summing to 2.7 min.", "r²SCAN single point (8 atoms, 180 k-points, spin-polarised): 37 s on 4 vCPUs (AMD EPYC).", "r²SCAN single point with band energies (48 atoms, 15 k-points, bands at 17 k-points, spin-polarised, cell with vacuum): 2.4 min on 16 vCPUs (AMD EPYC).", "Together these used 15 vCPU-hours.", "These runs were for 5 cuts of its faces together."]}}